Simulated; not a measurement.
{"formula": "TlNiFe2Cl8", "space_group": "Cm", "property": "effective masses", "method": {"name": "r²SCAN+U+rVV10 without spin–orbit coupling or phonons, as the bare bands' conductivity masses, averaged over each edge's carriers at 300 K", "program": "The DFT code and BoltzTraP2 26.3.1"}, "notes": ["A carrier's mass is the harmonic mean over directions.", "The distance to the next band is the least at one k-point, among the states within 0.1 eV of the edge.", "A density-of-states mass is that of one band with both spins which would hold as many carriers.", "The moments are held in their order, which a real crystal may have lost at 300 K. Another order, even of nearly the same energy, can halve or double a heavy mass.", "Values are capped at 50 mₑ. A heavier mass is only rough, and the interpolation's noise can make it far too light.", "These masses can depend strongly on the U, and with the same U two codes differed by a quarter in one of our tests. Real carriers in such a crystal may hop as small polarons, which are left out.", "Coordinates of k are in the reciprocal axes of the conventional cell.", "The remaining notes are on the crystal's structure and ground state.", "In our tests on five chlorides and bromides, the gap in r²SCAN with a U was up to 1.5 eV too narrow.", "r²SCAN+U+rVV10 can choose the wrong magnetic order, or give one to a crystal that really has none.", "With a U, an order of the d orbitals can distort a crystal far more than it really does."], "caution": "Some of these results are doubtful; see the notes after them.", "structure": {"cell": {"a": 9.976, "b": 6.924, "c": 8.893, "beta": 98.55}, "sites": [["Tl", "2a", 0, 0, 0], ["Ni", "2a", 0.0191, 0, 0.4794], ["Fe", "2a", 0.4164, 0, 0.6891], ["Fe", "2a", 0.6514, 0, 0.2739], ["Cl", "2a", 0.2622, 0, 0.4818], ["Cl", "2a", 0.3364, 0, 0.9038], ["Cl", "2a", 0.6981, 0, 0.0336], ["Cl", "2a", 0.7892, 0, 0.5042], ["Cl", "4b", 0.0534, 0.2446, 0.6848], ["Cl", "4b", 0.4934, 0.2564, 0.2895]], "relaxed_in": "r²SCAN+U+rVV10 (U = 2.4 eV on Ni and 2.5 eV on Fe)", "starting_structure": "a calculated one from the Alexandria database"}, "values": {"electron_mass_mₑ": 15, "electron_masses_by_direction_mₑ": {"along b": 9.6, "along a": 11, "normal to the ab plane": "over 50"}, "electron_density_of_states_mass_mₑ": 9.8, "effective_density_of_conduction_states_at_300_K_per_cm3": 7.7e+20, "conduction_bottom_at": "near k = (1, 0.26, −0.47)", "distance_to_the_next_conduction_band_of_its_spin_eV": 0.04, "distance_to_the_conduction_bottom_of_the_other_spin_eV": 1.07, "hole_mass_mₑ": 14, "hole_masses_by_direction_mₑ": {"along b": 4.6, "at 4° from the normal to the ab plane": "over 50", "at 4° from a": "over 50"}, "hole_density_of_states_mass_mₑ": 11, "effective_density_of_valence_states_at_300_K_per_cm3": 8.7e+20, "valence_top_at": "near k = (0.01, 0.52, −0.49)", "distance_to_the_next_valence_band_of_its_spin_eV": 1.07, "distance_to_the_valence_top_of_the_other_spin_eV": 0.85}, "ground_state": {"method": "r²SCAN+U+rVV10", "program": "dft", "energy_above_hull_meV_per_atom": 77, "magnetic_order": "ferrimagnetic", "kind_of_order_is_decided_in_this_method": false}, "notes_on_the_results": {"notes": ["Electrons, whose edge lies at a point near k = (1, 0.26, −0.47): 9.61 mₑ along b, 10.6 along a and 440 normal to the ab plane, with a harmonic mean of 14.9. Their density-of-states mass, that of one band with both spins which would hold as many carriers as all their valleys do, is 9.79 mₑ. At the edge's own wavevector, the next band of its spin lies 0.13 eV higher. Among the states within 0.1 eV of the edge, that vertical distance falls to about 0.04 eV. The other spin's edge lies about 1.07 eV higher.", "Holes, whose edge lies at a point near k = (0.01, 0.52, −0.49): 4.64 mₑ along b, 250 at 4° from the normal to the ab plane and 670 at 4° from a, with a harmonic mean of 13.6. Their density-of-states mass, that of one band with both spins which would hold as many carriers as all their valleys do, is 10.6 mₑ. At the edge's own wavevector, the next band of its spin lies 1.16 eV lower. Among the states within 0.1 eV of the edge, that vertical distance falls to about 1.07 eV. The other spin's edge lies about 0.85 eV lower.", "HSE06 puts the valence top at zone-boundary point k = (0.5, 0.5, −0.5), so the holes' masses may differ from these.", "The remaining notes are on the crystal's structure and ground state.", "The crystal's relaxation began in space group C2/m with 12 atoms in the primitive cell, and didn't keep that symmetry.", "The magnetic order is undecided, since the lowest states are too close to rank with confidence."], "on_the_method": {"known_error": "We have no test on magnets or on bands as narrow as its electrons' and holes', whose masses depend strongly on the functional and the U, and whose real carriers often hop as small polarons."}}, "run_times": {"this_property": ["r²SCAN+U+rVV10 single point with band energies, 5 runs (12 atoms, 144 k-points, spin-polarised): from 41 s (bands at 2 k-points) to 84 s (bands at 320 k-points) on 16 vCPUs (Intel Xeon), summing to 5.7 min.", "BoltzTraP2, band interpolation and Boltzmann transport (12 atoms, 6 bands, 363 irreducible k-points): 4 s on 4 vCPUs (Intel Xeon).", "Together these used 91 vCPU-minutes."]}}